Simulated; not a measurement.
{"formula": "Ba3Al3P5", "space_group": "R-3c", "property": "spin–orbit splittings at the band edges", "method": {"name": "r²SCAN with spin–orbit coupling", "program": "dft", "known_error": "In our tests on 11 semiconductors with no atom heavier than tellurium, r²SCAN's split-off energies were typically 5% under the measured ones (in Carrier and Wei, arXiv:cond-mat/0403409), while its gaps are usually too narrow, and its spin splittings have had only one test against measurement (Sakano et al., arXiv:1205.3005)."}, "notes": ["The bands, and so the gap, were made self-consistent with spin–orbit coupling, with no atom moved.", "The crystal has an inversion, which with time reversal keeps every level twofold, so no band's spins are split.", "Coordinates of k are in the reciprocal axes of the conventional cell.", "The remaining notes are on the crystal's structure and ground state.", "The gap in r²SCAN+rVV10 is typically 20 to 30% too narrow, by our tests."], "structure": {"cell": {"a": 14.593, "c": 29.032}, "sites": [["Ba", "6a", 0, 0, 0.25], ["Ba", "12c", 0, 0, 0.1006], ["Ba", "36f", 0.0231, 0.473, 0.3262], ["Al", "18e", 0.2704, 0, 0.25], ["Al", "36f", 0.0311, 0.4763, 0.0485], ["P", "18e", 0.6347, 0, 0.25], ["P", "36f", 0.0416, 0.2269, 0.9303], ["P", "36f", 0.0634, 0.2018, 0.3116]], "relaxed_in": "r²SCAN+rVV10", "starting_structure": "a measured one from the Crystallography Open Database"}, "values": {"r²SCAN_gap_without_the_coupling_eV": 1.75, "r²SCAN_gap_with_the_coupling_eV": 1.75, "valence_top_at": "zone-boundary point k = (0, 0.5, 1)", "conduction_bottom_at": "Γ", "valence_spin_splitting_meV": 0, "valence_spin_splitting_coefficient_α_eV_Å": 0, "conduction_spin_splitting_meV": 0, "conduction_spin_splitting_coefficient_α_eV_Å": 0}, "ground_state": {"method": "r²SCAN+rVV10", "program": "dft", "energy_above_hull_meV_per_atom": 0, "magnetic_order": "none"}, "notes_on_the_results": {"notes": ["Without the coupling, neither edge is a threefold level that lies clear of the other bands, so no split-off energy is given."]}, "run_times": {"this_property": ["r²SCAN single point, 2 runs (66 atoms): 12 s (9 k-points) and 22 s (3×3×3 k-mesh) on 16 vCPUs (AMD EPYC).", "r²SCAN single point with band energies, 2 runs (66 atoms, 9 k-points): 44 s (bands at 25 k-points) and 55 s (bands at 32 k-points) on 16 vCPUs (AMD EPYC).", "r²SCAN+SOC single point with band energies (66 atoms, 9 k-points, with a search for the band edges over many further k-points): 92 s on 16 vCPUs (AMD EPYC).", "Together these used 60 vCPU-minutes."]}}